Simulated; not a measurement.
{"formula": "IrGa3", "space_group": "P4_2/mnm", "property": "point defect", "of": {"defect": "Ir vacancy"}, "method": {"name": "r²SCAN supercell at one k-point, searched from several starting structures in PBEsol, corrected for its size, and set against HSE06's band edges", "program": "VASP 6.6.1, with our DFT code for the band edges and the permittivity, and pydefect 0.10.1 for the correction", "known_error": "This sort of defect wasn't checked systematically, but donors' levels deeper than 0.1 eV were 0.4 eV from measured ones on average, and anion vacancies' 0.6 eV; formation energies were 0.5 eV off for Schottky and Frenkel pairs, nearly all in halides, and a like calculation of neutral oxygen vacancies was 0.8 eV off."}, "notes": ["The remaining notes are on the crystal's structure and ground state.", "In an intermetallic compound, boride, carbide or silicide of a transition metal, the gap in r²SCAN can be too wide as well as too narrow.", "With spin–orbit coupling a gap in r²SCAN is usually too narrow, so it needn't be nearer the real one than the gap without."], "caution": "Some of these results are doubtful; see the notes after them.", "structure": {"cell": {"a": 6.519, "c": 6.61}, "sites": [["Ir", "4f", 0.1603, 0.1603, 0], ["Ga", "4c", 0, 0.5, 0], ["Ga", "8j", 0.3623, 0.3623, 0.2414]], "relaxed_in": "r²SCAN", "starting_structure": "a calculated one from the Materials Project"}, "values": {"stable_charges": null, "transition_levels": null, "formation_energy_with_fermi_level_at_valence_band_top_eV": null, "formation_energy_with_fermi_level_in_mid_gap_eV": null}, "ground_state": {"method": "r²SCAN", "program": "our DFT code", "energy_above_hull_meV_per_atom": 31, "magnetic_order": "none"}, "notes_on_the_results": {"notes": ["Charges from +3 to −1 were calculated, in a supercell of 64 atoms whose images lie 11.3 Å apart. There, at one mean-value k-point, away from Γ, VASP relaxed six defect structures with PBEsol, and then, with r²SCAN, the best at each charge that the defect held. A relaxation stops, often at its first step in the second functional, once it is predicted to gain under 4 meV more in the first or 8 meV in the second, and that gain is counted. One that runs out of steps may have up to 50 meV left. The size correction (after Kumagai and Oba) uses a static permittivity of 78 to 173 by axis, from our DFT code's perturbation theory with r²SCAN. That functional gives this crystal a direct gap of only 0.19 eV, so the permittivity is a rough one, from a coarse k-mesh that avoids the points of high symmetry.", "The band edges are HSE06's, by our DFT code, 0.2 eV apart. Aligned by the mean electrostatic potential, HSE06's valence-band top lies 0.02 eV below r²SCAN's, and its conduction-band bottom 0.04 eV below r²SCAN's, whose gap is 0.19 eV with the supercell's settings. Spin–orbit coupling is left out, and may narrow that gap by up to a few tenths of an eV. Unless it is said below, a deep level stays put while those edges move, so its depth changes by that edge's shift.", "The defect's levels aren't settled, since at a charge of +3, +1 and −1 the whole cell rearranged. Started from the same rearrangement, the perfect supercell falls by 0.41 eV in PBEsol, so at the search's rough settings the crystal itself isn't stable.", "These further numbers aren't settled. States at a charge of +3, +1 and −1 aren't counted, since the whole cell rearranged. If they are counted, then by r²SCAN's own states, at +3, +1 and −1, (+3/+1) lies 0.03 eV below the conduction-band bottom, and the uncounted state at a charge of −1 misses being stable by 0.47 eV. A rearranged cell's energy may include the 0.41 eV that the perfect supercell gains too. The formation energy in mid-gap is then −1.07 eV, under the conditions of growth that favour the defect most.", "The remaining notes are on the crystal's structure and ground state.", "Another structure of this formula, one built by analogy with a form of IrIn₃, in space group Pnma, lies 23 meV per atom below the crystal.", "Spin–orbit coupling takes the ground state's density of states at the Fermi level from 0.00 to 0.03 per eV per atom."]}, "run_times": {"this_property": ["Our DFT code, r²SCAN single point (16 atoms, 36 k-points): 20 s on 4 vCPUs (Intel Xeon).", "Our DFT code, HSE06 single point with band energies, 3 runs (16 atoms, 54 k-points): from 97 s (bands at 3 k-points) to 2.8 min (bands at 6 k-points) on 16 vCPUs (AMD EPYC), summing to 6.1 min.", "Our DFT code, r²SCAN single point with band energies (16 atoms, 5×5×5 k-mesh, bands at 4 k-points): 15 s on 4 vCPUs (AMD EPYC).", "Our DFT code, r²SCAN DFPT permittivity and Born charges with their ground state (16 atoms, 32 k-points): 2.3 min on 16 vCPUs (AMD EPYC).", "Our DFT code, r²SCAN DFPT Γ-point phonons with their ground state (16 atoms, 32 k-points): 7.0 min on 16 vCPUs (AMD EPYC).", "pydefect, finite-size charge corrections, 9 runs: 2 to 3 s each on 4 vCPUs (AMD EPYC), summing to 19 s.", "Its runs, timed or not, include those on the perfect crystal, and any on an element, but not those behind its hull of competing phases."]}}